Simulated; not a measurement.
{"step": "cyclo[C(CH)CCCCH(O)]* → CHC(C)CH(O)CC*", "face": "Ir(100)", "about": "Part of a network of reactions for the thermal atomic layer deposition of Ir on itself. The slab was cut from the crystal at rev-vdW-DF2's lattice (a = 3.859 Å), and is 7.7 Å thick, with its lowest 60% of atoms held. In rev-vdW-DF2 its surface energy is 22% above that of the lowest face that was tried, (111). In rev-vdW-DF2's tests of this slab with Cl, CO and an adatom, a finer k-mesh than the energies' moved an energy of adsorption by up to 0.009 eV (0.5%), a wider cell (where the site was the same) by 0.02 eV (0.9%), and more held layers by 0.06 eV (3.3%), where the percentages are of those energies' mean size. This face is as it was cut. A real clean Ir(100) takes on a denser, nearly hexagonal top layer, which many adsorbates undo, and which wasn't calculated.", "method": "Plane-wave PAW DFT in our DFT code. rev-vdW-DF2 made the structures and vibrations, from starts that learned potentials proposed, and r²SCAN+rVV10, optB88-vdW and RPBE are single points on those structures. optB88-vdW is close kin to rev-vdW-DF2, so their agreement shows little, and RPBE has no dispersion, so it binds large fragments too weakly. A star marks what is adsorbed. Each fragment is alone in its cell on a clean face, where a film that grows is crowded and rough. Energies are electronic, with no zero-point energy unless they say so. The slab is Ir80, with its lowest 48 atoms held, in a cell of 1.19 nm² by 25 Å, with a dipole correction. Its k-mesh is 2×2 shifted for structures and 3×3 shifted for energies, which are extrapolated from a Gaussian smearing of 0.2 eV. Each energy had a search for lower electronic states. rev-vdW-DF2's also tested for a magnet, and the other methods have spin only where it found one. Wavenumbers are with the slab held still, so by the reduced mass the stretch of a bond to one of its atoms is too low, by up to about half where that atom is much the lighter. Reactants and products are each at their lowest found, and apart, from runs that aren't among those timed here. Atoms count as bonded within 1.22 times the sum of their covalent radii plus 0.1 Å, and hollows of different stacking aren't told apart.", "search": "The learned potential PET-MAD began 18 scans and 40 guesses with the bonds half made, and refined the lowest, which it also tried at 24 other places. Another learned potential climbed from 32 copies of the lowest tops. DFT tried 1 of the lowest paths, and a lower one may exist. Moves between sites and conformers are taken to be faster than the step. One calculator jumped between all these structures, which is the likely cause of any warning on its trajectory's energy.", "known_errors": ["Against 15 barriers of small molecules on Ru, Rh, Ir and NiAl, derived from measurements (three are those of functionals that match molecular beams, one of them RPBE), the mean absolute error was 0.41 eV (46% of the mean size) in rev-vdW-DF2, 0.50 (55%) in r²SCAN+rVV10, 0.35 (39%) in optB88-vdW and 0.16 (18%) in RPBE. On average rev-vdW-DF2 put the 7 from the gas 0.56 eV (77%) too low, the 5 splittings on the surface 0.29 eV (31%) too low and the 3 recombinations 0.28 eV (22%) too high. In rev-vdW-DF2, 29 differences between them of over 0.2 eV (0.87 on average) were 58% off, and 86% had the right sign. So rev-vdW-DF2 missed our pass mark (0.2 eV and 25%, with differences under 50% off and 85% right in sign). RPBE met it. Trends between faces are barely tested. No measured case had a halogen, a precursor or a large ligand, or was on Mo or a silicide.", "A random 162 steps were searched again on PET-MAD alone, about three times as hard and from another seed. In rev-vdW-DF2 its top was over 0.1 eV lower (about 14% of a typical barrier) in 24, and that much higher in 11. Only 10 of the lower ones were converged saddles that lead to the products, and those were at most 0.5 eV lower.", "As a test of the program alone, VASP made r²SCAN+rVV10 single points on the same structures for 1099 steps of smaller fragments without spin. Its barriers differed from our DFT code's by a mean 0.004 eV (0.6% of their mean size), and by at most 0.03."], "outcome": "The top is a saddle that was converged on DFT's forces, with a negative curvature along its mode. DFT relaxations from its two sides gave the structures before and after it. Those could stop at 0.05 eV/Å, so either may be a shelf and no true minimum.", "top_above_the_reactants_eV": {"rev-vdW-DF2": 0.79, "r²SCAN+rVV10": 0.81, "optB88-vdW": 0.76, "RPBE": 0.81, "range": "0.05 eV, 6% of their mean size (0.05 eV without RPBE)"}, "reaction_energy_eV": {"rev-vdW-DF2": -0.21, "r²SCAN+rVV10": -0.3, "optB88-vdW": -0.2, "RPBE": -0.22, "range": "0.10 eV, 43% of their mean size (0.10 eV without RPBE)", "signs": "agree"}, "rates": {"about": "By transition-state theory, at kT/h over the highest in free energy of the top and the two sides, with no tunnelling, diffusion or count of equivalent paths. Where two fragments meet, a constant is per site, and is to be multiplied by both coverages. The adsorbate's atoms vibrate harmonically on a rigid slab, with imaginary modes and those under 50 cm⁻¹ raised to that, which understates the entropy of what is loosely bound.", "°C": [200, 300, 400], "forward": {"rev-vdW-DF2_zero_point_change_to_the_top_eV": -0.07, "rev-vdW-DF2_prefactor_over_the_top_at_300_°C_per_s": "1.4e+13", "log10_rate_constant_per_s": {"rev-vdW-DF2": [5.4, 6.9, 7.9], "r²SCAN+rVV10": [5.2, 6.7, 7.7], "optB88-vdW": [5.7, 7.1, 8.0], "RPBE": [5.2, 6.7, 7.7], "range": [0.5, 0.4, 0.3], "range_without_RPBE": [0.5, 0.4, 0.3]}}, "backward": {"rev-vdW-DF2_zero_point_change_to_the_top_eV": -0.02, "rev-vdW-DF2_prefactor_over_the_top_at_300_°C_per_s": "4.9e+12", "log10_rate_constant_per_s": {"rev-vdW-DF2": [2.3, 4.1, 5.4], "r²SCAN+rVV10": [1.2, 3.2, 4.6], "optB88-vdW": [2.7, 4.5, 5.7], "RPBE": [2.0, 3.9, 5.2], "range": [1.5, 1.3, 1.1], "range_without_RPBE": [1.5, 1.3, 1.1]}}}, "in_rev-vdW-DF2": {"apart": {"cyclo[C(CH)CCCCH(O)]*": "C to 2 Ir (×4); C to 1 Ir; O to 2 Ir", "CHC(C)CH(O)CC*": "C to 4 Ir; C to 2 Ir (×3); O to 1 Ir; C to 1 Ir"}, "along_the_path": {"before": {"eV_against_the_top_on_the_structures_mesh": -0.78, "parting_C4–C5_Å": 1.54, "bonded": "C to 2 Ir (×4); C to 1 Ir; O to 2 Ir"}, "top": {"eV_against_the_top_on_the_structures_mesh": 0.0, "parting_C4–C5_Å": 2.23, "bonded": "C to 2 Ir (×4); C to 1 Ir; O to 2 Ir"}, "after": {"eV_against_the_top_on_the_structures_mesh": -0.57, "parting_C4–C5_Å": 3.3, "bonded": "C to 2 Ir (×3); C to 1 Ir; C to 4 Ir; O to 2 Ir"}}, "at_the_top": {"bonds_to_the_slab_Å": {"C1–Ir(s)": [2.08, 2.1], "C3–Ir(s)": [2.4], "C4–Ir(s)": [1.98, 2.09], "C5–Ir(s)": [1.98, 2.1], "C6–Ir(s)": [2.07, 2.14], "O9–Ir(s)": [2.18, 2.19]}, "own_bonds_Å": {"C1–H2": 1.1, "C1–C3": 1.48, "C3–C4": 1.41, "C5–C6": 1.43, "C3–C7": 1.57, "C6–C7": 1.55, "C7–H8": 1.1, "C7–O9": 1.45}, "bader_charge_e": -1.38, "bader_charges_e": {"C1": -0.24, "H2": 0.08, "C3": -0.06, "C4": -0.29, "C5": -0.3, "C6": -0.22, "C7": 0.48, "H8": 0.07, "O9": -0.9}, "work_function_eV": {"clean": 5.81, "with_it": 5.36}, "d_band_centre_of_the_bonded_atoms_when_clean_eV": -2.02, "largest_move_of_a_slab_atom_Å": 0.17, "wavenumbers_cm-1": "403i 208 271 300 322 391 443 470 493 517 525 580 607 622 666 765 797 845 889 1039 1085 1125 1166 1213 1289 2952 3005", "structure_Å": "C1 0.00 0.00 1.67; H2 -0.01 -0.74 2.48; C3 -0.67 1.30 1.90; C4 0.01 2.46 1.49; C5 -1.80 3.77 1.45; C6 -2.67 2.63 1.56; C7 -2.19 1.35 2.29; H8 -2.42 1.33 3.37; O9 -2.73 0.13 1.72; Ir(s) -1.35 -0.35 0.10; Ir(s) 1.37 -0.23 0.12; Ir(s) -1.34 2.43 -0.10; Ir(s) 1.43 2.54 0.13; Ir(s) -1.40 5.22 0.16; Ir(s) -4.14 2.53 0.11; Ir(s) -4.15 -0.21 0.10"}}, "run_times": ["a search for a fragment's poses with the learned potential PET-MAD (89 atoms): 802 s on 16 vCPUs (AMD EPYC).", "a search for a step's saddles with the learned potential PET-MAD (89 atoms): 647 s on 16 vCPUs (AMD EPYC).", "rev-vdW-DF2 search for a saddle and its ends in our DFT code, with the learned potential PET-MAD choosing the steps (89 atoms): 441 s on 16 vCPUs (AMD EPYC).", "rev-vdW-DF2 relaxation of a slab in our DFT code (80 atoms): 58 s on 16 vCPUs (Intel Xeon).", "rev-vdW-DF2 single point on a slab in our DFT code, with a search for lower electronic states, 3 runs (80 to 89 atoms): 29 to 1,381 s each on 16 vCPUs (AMD EPYC, Intel Xeon).", "r²SCAN+rVV10 single point on a slab in our DFT code, with a search for lower electronic states, 2 runs (80 to 89 atoms): 193 to 403 s each on 16 vCPUs (AMD EPYC, Intel Xeon).", "optB88-vdW single point on a slab in our DFT code, with a search for lower electronic states, 2 runs (80 to 89 atoms): 49 to 89 s each on 16 vCPUs (AMD EPYC).", "RPBE single point on a slab in our DFT code, with a search for lower electronic states, 2 runs (80 to 89 atoms): 56 to 130 s each on 16 vCPUs (AMD EPYC, Intel Xeon).", "searches for saddles and their ends with a learned potential, and not DFT (89 atoms): 22 s on one shared H100.", "rev-vdW-DF2 force constants of an adsorbate by finite differences in our DFT code, 2 runs (89 atoms): 677 to 811 s each on 16 vCPUs (AMD EPYC, Intel Xeon)."]}